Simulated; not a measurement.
{"subject": "Diffusion of Cu along the Σ9 (114)[1-10] symmetric tilt boundary of Ir (fcc)", "series": ["Solutes and the host's own atoms diffusing along the Σ9 (114)[1-10] symmetric tilt boundary of Ir (fcc), in which the moving element changes", "Diffusion of Cu along grain boundaries of Ir (fcc), in which the boundary changes", "Diffusion of Cu along the Σ9 (114)[1-10] symmetric tilt boundary of metals, in which the host changes"], "method": "Plane-wave PAW r²SCAN, at a cutoff of 570 eV, with no spin–orbit coupling, zero-point energy, tunnelling or entropy. The periodic cell has 200 sites and one defect, 10.9 Å from its images. Its size is fixed, as are the atoms at its second boundary, 11.6 Å away. The perfect crystal's cell has 108 sites, and meshes that are about as dense. A learned potential proposed the defect's forms and the hops between them, some of several atoms at once, within about 4.5 Å of the boundary. An optimiser of ours then relaxed on r²SCAN's forces the forms that might be lowest, and the forms and saddles of the lowest routes, aiming at 0.03 eV/Å, on 4 k-points and with a Gaussian smearing of 0.25 eV. Those runs had no spin. It passed by those of the host's hops that the potential, corrected by the case's DFT results, put about 0.3 eV or more under their route's top. For some lesser hop it found only a path that stays under the route's top, and no saddle. Hops in which atoms pass from site to site in a ring round the cell were left out. Each relaxed hop was traced from end to end, in steps that move no atom by more than about 1 Å, so a short one may have no points but its ends and its top. No frequencies were calculated. Each energy is a single point on 21 k-points, with a search for lower electronic states, extrapolated from a smearing of 0.15 eV. There the program solves a few k-points and interpolates to the rest, and the search's trials take a coarser mesh. The other methods are such single points on r²SCAN's deciding structures, on 21 k-points, scaled to their own volume of Ir: PBEsol (360 eV, lengths × 0.9959) and RPBE (360 eV, lengths × 1.011). Lengths, charges and moments are r²SCAN's. A route is a chain of hops that carries Cu on without end, at least partly along the named direction, and its migration barrier is its highest point over that defect's lowest form. A guest and its vacancy or extra atom travel together, within about half the cell's width, so routes on which they part are left out. Each activation energy counts from the lowest state in its own cell, so where the boundary binds the mover it can have a higher one than the crystal and still carry more. An activation energy adds the cost of forming that defect from the lowest state of Cu in the same cell, with the host's atoms taken from or given to the perfect crystal.", "known_errors": "In random cases without a gap, a second search, twice as hard and on another potential, changed the easiest direction's value by 0.03 eV on average (2% of the mean value), and by over 0.1 eV in 4 of 32, and the other direction's by 0.02 eV on average (1% of the mean value), and by over 0.1 eV in 3 of 32. In tests, mostly of metals' grain boundaries, a new search in a cell of about twice the area changed the easiest direction's value by 0.15 eV on average (8% of the mean value), and by over 0.1 eV in 7 of 12, and the other direction's by 0.13 eV on average (6% of the mean value), and by over 0.1 eV in 3 of 11. One ordered boundary or interface at 0 K isn't a real one, which is more disordered and has many routes.", "lab_check": "This sort missed its lab check, of activation energies in metals. Differences between guests in one metal were off by 0.41 eV, or 148% of their measured size. Differences between metals' self-diffusion were off by 0.50 eV, or 54% of their measured size. Most guests' measurements are of the triple product, which includes segregation, and were compared with the route's top over the guest in the perfect crystal. The median of three of our higher-energy boundaries stood for a polycrystal. Each was taken in its easiest direction, though a real polycrystal needs the harder ones too.", "clean_boundary": {"method": "r²SCAN", "crystal": "fcc", "sigma": 9, "disorientation_deg": 38.94, "energy_J_m2": 1.63, "excess_volume_A": 0.31, "work_of_separation_J_m2": 4.76, "roomiest_hole_radius_A": 2.07, "roomiest_hole_radius_in_the_bulk_A": 1.92, "repeat_in_coincidence_cells": 1, "found_by": "A search of 18,417 trials on interatomic potentials, ranked by the learned PET-MAD, varied the grains' slide, the boundary's number of atoms and its repeat, at the crystal's composition. r²SCAN relaxed the lowest candidates, and this is the lowest of those that ended soundly, or the simplest that ties with it. Another form lies within 3% of its energy."}, "in_the_perfect_crystal": [{"defect": "Cu on a site", "searched": {"PET-MAD": {"starts": 5, "forms": 1}, "r²SCAN": {"forms": 1}}, "forms": [{"form": "A", "Cu": {"neighbours_A": {"Ir": [2.71, 2.71, 2.71, 2.71, 2.71, 2.71, 2.72, 2.72, 2.72, 2.72, 2.72, 2.72]}, "next_atom_beyond_those_A": 3.83, "Voronoi_volume_A3": 14.2, "from_the_nearest_Ir_site_A": 0.0, "Bader_charge_e": 0.39}, "over_the_lowest_form_eV": {"r²SCAN": 0.0}}], "lowest_form_over_the_lowest_state_of_Cu_here_eV": {"r²SCAN": 0.0, "PBEsol": 0.0, "RPBE": 0.0}}, {"defect": "Cu in place of Ir, with one Ir vacancy", "searched": {"PET-MAD": {"starts": 20, "forms": 4, "paths": 6}, "r²SCAN": {"forms": 3, "paths": 2}}, "forms": [{"form": "A", "Cu": {"neighbours_A": {"Ir": [2.71, 2.71, 2.71, 2.71, 2.71, 2.72, 2.72, 2.72, 2.72, 2.72, 2.73, 2.73]}, "next_atom_beyond_those_A": 3.83, "Voronoi_volume_A3": 14.2, "from_the_nearest_Ir_site_A": 0.01, "Bader_charge_e": 0.39}, "emptiest_Ir_site_before_it_was_emptied": {"neighbours_A": {"Ir": [2.72, 2.72, 2.72, 2.72, 2.72, 2.72, 2.72, 2.72, 2.72, 2.72, 2.72, 2.72]}, "next_atom_beyond_those_A": 3.84, "Voronoi_volume_A3": 14.2}, "nearest_atom_to_that_site_now_A": 2.67, "Cu_to_that_A": 4.7, "over_the_lowest_form_eV": {"r²SCAN": 0.0}}, {"form": "B", "Cu": {"neighbours_A": {"Ir": [2.67, 2.67, 2.67, 2.67, 2.69, 2.69, 2.75, 2.75, 2.75, 2.75, 2.8]}, "next_atom_beyond_those_A": 3.74, "Voronoi_volume_A3": 15.4, "from_the_nearest_Ir_site_A": 0.09, "Bader_charge_e": 0.38}, "emptiest_Ir_site_before_it_was_emptied": {"neighbours_A": {"Ir": [2.72, 2.72, 2.72, 2.72, 2.72, 2.72, 2.72, 2.72, 2.72, 2.72, 2.72, 2.72]}, "next_atom_beyond_those_A": 3.84, "Voronoi_volume_A3": 14.2}, "nearest_atom_to_that_site_now_A": 2.63, "Cu_to_that_A": 2.63, "over_the_lowest_form_eV": {"r²SCAN": 0.06}}], "lowest_form_over_the_lowest_state_of_Cu_here_eV": {"r²SCAN": 1.66, "PBEsol": 1.9, "RPBE": 1.57}, "main_hops": [{"hop": 1, "between_forms": ["B", "B"], "atoms_that_move_A": [["Cu", 2.54]], "Cu_at_the_top": {"neighbours_A": {"Ir": [2.43, 2.43, 2.43, 2.43]}, "next_atom_beyond_those_A": 2.98, "Voronoi_volume_A3": 17.5, "Bader_charge_e": 0.39}, "top_over_its_two_ends_eV": {"r²SCAN": [0.8, 0.8]}, "top_over_the_lowest_form_eV": {"r²SCAN": 0.86}}, {"hop": 2, "between_forms": ["B", "B"], "atoms_that_move_A": [["Ir", 2.68]], "Ir_at_the_top": {"neighbours_A": {"Cu": [2.42], "Ir": [2.45, 2.5, 2.55, 2.78, 2.78, 3.09, 3.09]}, "next_atom_beyond_those_A": 3.49, "Voronoi_volume_A3": 17.7, "Bader_charge_e": 0.03}, "top_over_its_two_ends_eV": {"r²SCAN": [2.3, 2.3]}, "top_over_the_lowest_form_eV": {"r²SCAN": 2.36}}], "lowest_route_in_any_direction": {"hops_in_a_repeat": 4, "repeat_A": 2.72, "highest_hop": 2, "migration_barrier_eV": {"r²SCAN": 2.36, "PBEsol": 2.46, "RPBE": 2.24}}}, {"defect": "Cu as an interstitial, or on a site beside an interstitial Ir atom", "not_calculated": "The learned potential put this defect's forms, and any routes that it found, over 1 eV above another's."}], "at_the_boundary": [{"defect": "Cu on a site", "searched": {"PET-MAD": {"starts": 35, "forms": 19}, "r²SCAN": {"forms": 6}}, "forms": [{"form": "A", "Cu": {"height_A": 0.49, "neighbours_A": {"Ir": [2.57, 2.57, 2.57, 2.57, 2.71, 2.71, 2.76, 2.76, 2.88, 2.88, 2.94]}, "next_atom_beyond_those_A": 3.59, "Voronoi_volume_A3": 14.9, "from_the_nearest_Ir_site_A": 0.02, "Bader_charge_e": 0.36}, "over_the_lowest_form_eV": {"r²SCAN": 0.0}}, {"form": "B", "Cu": {"height_A": 2.73, "neighbours_A": {"Ir": [2.57, 2.57, 2.6, 2.62, 2.62, 2.69, 2.7, 2.7, 2.74, 2.74, 2.81]}, "next_atom_beyond_those_A": 3.7, "Voronoi_volume_A3": 14.1, "from_the_nearest_Ir_site_A": 0.04, "Bader_charge_e": 0.35}, "over_the_lowest_form_eV": {"r²SCAN": 0.04}}, {"form": "C", "Cu": {"height_A": 3.02, "neighbours_A": {"Ir": [2.54, 2.6, 2.6, 2.65, 2.65, 2.66, 2.66, 2.74, 2.74, 2.75, 2.84]}, "next_atom_beyond_those_A": 3.61, "Voronoi_volume_A3": 14.1, "from_the_nearest_Ir_site_A": 0.02, "Bader_charge_e": 0.36}, "over_the_lowest_form_eV": {"r²SCAN": 0.11}}], "lowest_form_over_the_lowest_state_of_Cu_here_eV": {"r²SCAN": 0.0, "PBEsol": 0.0, "RPBE": 0.0}}, {"defect": "Cu in place of Ir, with one Ir vacancy", "searched": {"PET-MAD": {"starts": 292, "forms": 294, "paths": 704}, "r²SCAN": {"forms": 26, "paths": 15, "further_tops_looked_at": 16}}, "forms": [{"form": "A", "Cu": {"height_A": 0.51, "neighbours_A": {"Ir": [2.55, 2.56, 2.56, 2.56, 2.7, 2.7, 2.76, 2.81, 2.89, 2.9, 2.94]}, "next_atom_beyond_those_A": 3.59, "Voronoi_volume_A3": 14.9, "from_the_nearest_Ir_site_A": 0.01, "Bader_charge_e": 0.35}, "emptiest_Ir_site_before_it_was_emptied": {"height_A": 2.72, "neighbours_A": {"Ir": [2.61, 2.61, 2.64, 2.65, 2.65, 2.66, 2.66, 2.66, 2.72, 2.72, 2.84]}, "next_atom_beyond_those_A": 3.71, "Voronoi_volume_A3": 14.2}, "nearest_atom_to_that_site_now_A": 2.46, "Cu_to_that_A": 4.65, "over_the_lowest_form_eV": {"r²SCAN": 0.0}}, {"form": "B", "Cu": {"height_A": 0.63, "neighbours_A": {"Ir": [2.53, 2.6, 2.62, 2.67, 2.7, 2.71, 2.76, 2.82, 2.84, 2.98]}, "next_atom_beyond_those_A": 3.67, "Voronoi_volume_A3": 16.3, "from_the_nearest_Ir_site_A": 0.14, "Bader_charge_e": 0.35}, "emptiest_Ir_site_before_it_was_emptied": {"height_A": 2.72, "neighbours_A": {"Ir": [2.61, 2.61, 2.64, 2.65, 2.65, 2.66, 2.66, 2.66, 2.72, 2.72, 2.84]}, "next_atom_beyond_those_A": 3.71, "Voronoi_volume_A3": 14.2}, "nearest_atom_to_that_site_now_A": 2.47, "Cu_to_that_A": 2.47, "over_the_lowest_form_eV": {"r²SCAN": 0.35}}, {"form": "C", "Cu": {"height_A": 0.52, "neighbours_A": {"Ir": [2.72, 2.72, 2.72, 2.73, 2.75, 2.76, 2.77, 2.77, 2.79, 2.82, 3.03, 3.22]}, "next_atom_beyond_those_A": 3.83, "Voronoi_volume_A3": 16.1, "from_the_nearest_Ir_site_A": 0.14, "Bader_charge_e": 0.38}, "emptiest_Ir_site_before_it_was_emptied": {"height_A": 0.88, "neighbours_A": {"Ir": [2.67, 2.67, 2.7, 2.7, 2.71, 2.71, 2.72, 2.72, 2.74, 2.74]}, "next_atom_beyond_those_A": 3.39, "Voronoi_volume_A3": 15.4}, "nearest_atom_to_that_site_now_A": 2.51, "Cu_to_that_A": 3.25, "over_the_lowest_form_eV": {"r²SCAN": 1.01}}, {"form": "D", "Cu": {"height_A": 0.75, "neighbours_A": {"Ir": [2.65, 2.67, 2.69, 2.71, 2.72, 2.73, 2.74, 2.74, 2.95, 2.97, 3.02]}, "next_atom_beyond_those_A": 3.73, "Voronoi_volume_A3": 16.3, "from_the_nearest_Ir_site_A": 0.31, "Bader_charge_e": 0.39}, "emptiest_Ir_site_before_it_was_emptied": {"height_A": 0.57, "neighbours_A": {"Ir": [2.72, 2.72, 2.72, 2.72, 2.74, 2.74, 2.76, 2.76, 2.76, 2.76, 2.89]}, "next_atom_beyond_those_A": 3.39, "Voronoi_volume_A3": 15.4}, "nearest_atom_to_that_site_now_A": 2.65, "Cu_to_that_A": 3.1, "over_the_lowest_form_eV": {"r²SCAN": 1.1}}, {"form": "E", "Cu": {"height_A": 0.87, "neighbours_A": {"Ir": [2.59, 2.65, 2.66, 2.66, 2.7, 2.79, 2.8, 2.8, 2.84, 3.17, 3.22]}, "next_atom_beyond_those_A": 3.73, "Voronoi_volume_A3": 16.7, "from_the_nearest_Ir_site_A": 0.17, "Bader_charge_e": 0.39}, "emptiest_Ir_site_before_it_was_emptied": {"height_A": 0.88, "neighbours_A": {"Ir": [2.67, 2.67, 2.7, 2.7, 2.71, 2.71, 2.72, 2.72, 2.74, 2.74]}, "next_atom_beyond_those_A": 3.39, "Voronoi_volume_A3": 15.4}, "nearest_atom_to_that_site_now_A": 2.47, "Cu_to_that_A": 2.65, "over_the_lowest_form_eV": {"r²SCAN": 1.13}}, {"form": "F", "Cu": {"height_A": 0.22, "neighbours_A": {"Ir": [2.43, 2.44, 2.45, 2.45, 2.5, 2.68, 2.68, 2.86, 2.87]}, "next_atom_beyond_those_A": 3.27, "Voronoi_volume_A3": 14.0, "from_the_nearest_Ir_site_A": 1.05, "Bader_charge_e": 0.3}, "emptiest_Ir_site_before_it_was_emptied": {"height_A": 2.72, "neighbours_A": {"Ir": [2.61, 2.61, 2.64, 2.65, 2.65, 2.66, 2.66, 2.66, 2.72, 2.72, 2.84]}, "next_atom_beyond_those_A": 3.71, "Voronoi_volume_A3": 14.2}, "nearest_atom_to_that_site_now_A": 1.47, "Cu_to_that_A": 3.29, "host_atoms_well_off_their_sites": 1, "over_the_lowest_form_eV": {"r²SCAN": 1.33}}], "lowest_form_over_the_lowest_state_of_Cu_here_eV": {"r²SCAN": 1.06, "PBEsol": 1.29, "RPBE": 1.03}, "main_hops": [{"hop": 1, "between_forms": ["one that isn't listed", "one that isn't listed"], "atoms_that_move_A": [["Ir", 2.79]], "Ir_at_the_top": {"height_A": 0.15, "neighbours_A": {"Ir": [2.51, 2.57, 2.58, 2.68, 2.76], "Cu": [2.72]}, "next_atom_beyond_those_A": 3.15, "Voronoi_volume_A3": 18.7, "Bader_charge_e": 0.0}, "top_over_the_lowest_form_eV": {"r²SCAN": 1.41}}, {"hop": 2, "between_forms": ["B", "F"], "atoms_that_move_A": [["Ir", 1.46], ["Cu", 1.15]], "Cu_at_the_top": {"height_A": 0.04, "neighbours_A": {"Ir": [2.43, 2.44, 2.47, 2.49, 2.5, 2.76, 2.84, 2.86, 2.89]}, "next_atom_beyond_those_A": 3.33, "Voronoi_volume_A3": 14.4, "Bader_charge_e": 0.31}, "top_over_its_two_ends_eV": {"r²SCAN": [1.07, 0.1]}, "top_over_the_lowest_form_eV": {"r²SCAN": 1.43}}, {"hop": 3, "between_forms": ["C", "D"], "atoms_that_move_A": [["Cu", 2.97]], "Cu_at_the_top": {"height_A": 0.23, "neighbours_A": {"Ir": [2.43, 2.44, 2.46, 2.67, 2.86, 2.88, 2.91, 2.95]}, "next_atom_beyond_those_A": 3.5, "Voronoi_volume_A3": 18.4, "Bader_charge_e": 0.37}, "top_over_its_two_ends_eV": {"r²SCAN": [0.58, 0.49]}, "top_over_the_lowest_form_eV": {"r²SCAN": 1.59}}, {"hop": 4, "between_forms": ["E", "D"], "atoms_that_move_A": [["Ir", 3.23]], "Ir_at_the_top": {"height_A": 0.38, "neighbours_A": {"Cu": [2.47], "Ir": [2.48, 2.49, 2.69, 2.77, 2.8, 2.92, 3.0]}, "next_atom_beyond_those_A": 3.27, "Voronoi_volume_A3": 18.0, "Bader_charge_e": -0.01}, "top_over_its_two_ends_eV": {"r²SCAN": [1.37, 1.4]}, "top_over_the_lowest_form_eV": {"r²SCAN": 2.5}}], "lowest_route_along_[1-10]": {"hops_in_a_repeat": 6, "repeat_A": {"[1-10]": 2.72, "[22-1]": 0.0}, "highest_hop": 2, "migration_barrier_eV": {"r²SCAN": 1.43, "PBEsol": 1.41, "RPBE": 1.31}}, "lowest_route_along_[22-1]": {"hops_in_a_repeat": 17, "repeat_A": {"[1-10]": 0.0, "[22-1]": 11.54}, "highest_hop": 4, "migration_barrier_eV": {"r²SCAN": 2.5, "PBEsol": 2.62, "RPBE": 2.3}}}, {"defect": "Cu as an interstitial, or on a site beside an interstitial Ir atom", "searched": {"PET-MAD": {"starts": 224, "forms": 85, "paths": 1269}, "r²SCAN": {"forms": 12, "paths": 9, "further_tops_looked_at": 9}}, "forms": [{"form": "A", "Cu": {"height_A": 0.65, "neighbours_A": {"Ir": [2.28, 2.37, 2.37, 2.41, 2.41, 2.56, 2.64, 2.64]}, "next_atom_beyond_those_A": 3.27, "Voronoi_volume_A3": 12.4, "from_the_nearest_Ir_site_A": 1.8, "Bader_charge_e": 0.22}, "over_the_lowest_form_eV": {"r²SCAN": 0.0}}, {"form": "B", "Cu": {"height_A": 0.72, "neighbours_A": {"Ir": [2.28, 2.44, 2.44, 2.51, 2.55, 2.55, 2.68, 2.68, 2.85, 2.85]}, "next_atom_beyond_those_A": 3.39, "Voronoi_volume_A3": 12.8, "from_the_nearest_Ir_site_A": 0.7, "Bader_charge_e": 0.29}, "Ir_atom_farthest_off_a_site": {"height_A": 0.42, "neighbours_A": {"Cu": [2.28], "Ir": [2.43, 2.43, 2.51, 2.51, 2.66, 2.67, 2.67]}, "next_atom_beyond_those_A": 3.22, "Voronoi_volume_A3": 13.4, "from_the_nearest_Ir_site_A": 1.61}, "Cu_to_that_A": 2.28, "host_atoms_well_off_their_sites": 1, "over_the_lowest_form_eV": {"r²SCAN": 0.43}}, {"form": "C", "Cu": {"height_A": 0.33, "neighbours_A": {"Ir": [2.25, 2.25, 2.41, 2.45, 2.53, 2.67, 2.82, 2.85, 2.9]}, "next_atom_beyond_those_A": 3.21, "Voronoi_volume_A3": 13.1, "from_the_nearest_Ir_site_A": 1.63, "Bader_charge_e": 0.25}, "over_the_lowest_form_eV": {"r²SCAN": 0.84}}, {"form": "D", "Cu": {"height_A": 1.82, "neighbours_A": {"Ir": [2.47, 2.52, 2.59, 2.61, 2.63, 2.67, 2.67, 2.7, 2.82, 2.86, 2.9, 3.01]}, "next_atom_beyond_those_A": 3.56, "Voronoi_volume_A3": 13.7, "from_the_nearest_Ir_site_A": 0.29, "Bader_charge_e": 0.37}, "Ir_atom_farthest_off_a_site": {"height_A": 0.45, "neighbours_A": {"Ir": [2.38, 2.42, 2.45, 2.49, 2.5, 2.65, 2.68, 2.72]}, "next_atom_beyond_those_A": 3.23, "Voronoi_volume_A3": 13.7, "from_the_nearest_Ir_site_A": 1.67}, "Cu_to_that_A": 4.7, "host_atoms_well_off_their_sites": 1, "over_the_lowest_form_eV": {"r²SCAN": 0.99}}, {"form": "E", "Cu": {"height_A": 0.87, "neighbours_A": {"Ir": [2.37, 2.38, 2.43, 2.47, 2.51, 2.54, 2.71, 2.84]}, "next_atom_beyond_those_A": 3.1, "Voronoi_volume_A3": 14.0, "from_the_nearest_Ir_site_A": 0.93, "Bader_charge_e": 0.3}, "Ir_atom_farthest_off_a_site": {"height_A": 0.45, "neighbours_A": {"Ir": [2.42, 2.49, 2.52, 2.54, 2.54, 2.67, 2.68, 2.69, 2.73, 3.0]}, "next_atom_beyond_those_A": 3.49, "Voronoi_volume_A3": 13.6, "from_the_nearest_Ir_site_A": 1.56}, "Cu_to_that_A": 3.57, "host_atoms_well_off_their_sites": 3, "over_the_lowest_form_eV": {"r²SCAN": 2.68}}], "lowest_form_over_the_lowest_state_of_Cu_here_eV": {"r²SCAN": 1.68, "PBEsol": 1.71, "RPBE": 1.65}, "main_hops": [{"hop": 1, "between_forms": ["C", "C"], "atoms_that_move_A": [["Cu", 1.75]], "Cu_at_the_top": {"height_A": 0.2, "neighbours_A": {"Ir": [2.23, 2.33, 2.37, 2.37, 2.39]}, "next_atom_beyond_those_A": 3.13, "Voronoi_volume_A3": 14.1, "Bader_charge_e": 0.27}, "top_over_its_two_ends_eV": {"r²SCAN": [0.26, 0.26]}, "top_over_the_lowest_form_eV": {"r²SCAN": 1.1}}, {"hop": 2, "between_forms": ["E", "D"], "atoms_that_move_A": [["Cu", 2.22], ["Ir", 1.57]], "Cu_at_the_top": {"height_A": 1.25, "neighbours_A": {"Ir": [2.33, 2.33, 2.42, 2.44, 2.61, 2.66, 2.72]}, "next_atom_beyond_those_A": 2.94, "Voronoi_volume_A3": 14.7, "Bader_charge_e": 0.34}, "top_over_its_two_ends_eV": {"r²SCAN": [0.23, 1.92]}, "top_over_the_lowest_form_eV": {"r²SCAN": 2.91}}, {"hop": 3, "between_forms": ["B", "E"], "atoms_that_move_A": [["Ir", 2.14], ["Ir", 1.61]], "Ir_at_the_top": {"height_A": 1.07, "neighbours_A": {"Cu": [2.43], "Ir": [2.47, 2.49, 2.5, 2.59, 2.71, 2.79, 2.81, 2.87]}, "next_atom_beyond_those_A": 3.44, "Voronoi_volume_A3": 15.3, "Bader_charge_e": -0.01}, "top_over_its_two_ends_eV": {"r²SCAN": [2.58, 0.33]}, "top_over_the_lowest_form_eV": {"r²SCAN": 3.0}}], "lowest_route_along_[1-10]": {"hops_in_a_repeat": 2, "repeat_A": {"[1-10]": 2.72, "[22-1]": 0.0}, "highest_hop": 1, "migration_barrier_eV": {"r²SCAN": 1.1, "PBEsol": 1.34, "RPBE": 1.05}}, "lowest_route_along_[22-1]": {"hops_in_a_repeat": 10, "repeat_A": {"[1-10]": 0.0, "[22-1]": 11.54}, "highest_hop": 3, "migration_barrier_eV": {"r²SCAN": 3.0, "PBEsol": 3.24, "RPBE": 2.75}}}], "result": {"in the perfect crystal": {"carried_in_r²SCAN_by": "Cu in place of Ir, with one Ir vacancy", "activation_energy_eV": {"r²SCAN": 4.02, "PBEsol": 4.36, "RPBE": 3.81}}, "along [1-10]": {"carried_in_r²SCAN_by": "Cu in place of Ir, with one Ir vacancy", "activation_energy_eV": {"r²SCAN": 2.49, "PBEsol": 2.7, "RPBE": 2.33}}, "along [22-1]": {"carried_in_r²SCAN_by": "Cu in place of Ir, with one Ir vacancy", "activation_energy_eV": {"r²SCAN": 3.56, "PBEsol": 3.92, "RPBE": 3.32}}, "segregation_energy_eV_negative_if_bound": {"r²SCAN": -0.46, "PBEsol": -0.49, "RPBE": -0.43}, "easiest_top_over_the_lowest_state_in_the_perfect_crystal_eV": {"r²SCAN": 2.03, "PBEsol": 2.2, "RPBE": 1.9}, "easiest_direction_less_the_perfect_crystal_eV": {"r²SCAN": -1.53, "PBEsol": -1.66, "RPBE": -1.48}, "agreement": "The methods agree on the sign. In r²SCAN, PBEsol and RPBE the activation energy is lower along the boundary. They span 0.18 eV, or 11% of the largest.", "with_the_segregation_energy_counted": {"about": "That difference plus the segregation energy is the change in the activation energy of the flux of Cu, while it's dilute and in equilibrium with the perfect crystal. A strongly bound one soon fills its sites, and then gains less.", "easiest_direction_less_the_perfect_crystal_eV": {"r²SCAN": -1.99, "PBEsol": -2.16, "RPBE": -1.91}, "agreement": "The methods agree on the sign. In r²SCAN, PBEsol and RPBE that flux has a lower activation energy along the boundary. They span 0.25 eV, or 12% of the largest."}, "log10_rates": {"about": "The common logarithm of (kT/h) exp(−E/kT), per second, with that activation energy as E. The prefactor is assumed, and entropies and correlation are left out, so it may be off by a few powers of ten.", "at_100_C": {"easiest direction": {"r²SCAN": -20.7, "PBEsol": -23.6, "RPBE": -18.6, "spread": 5.0}, "perfect crystal": {"r²SCAN": -41.4, "PBEsol": -46.0, "RPBE": -38.6, "spread": 7.4}}, "at_400_C": {"easiest direction": {"r²SCAN": -5.5, "PBEsol": -7.1, "RPBE": -4.3, "spread": 2.8}, "perfect crystal": {"r²SCAN": -17.0, "PBEsol": -19.5, "RPBE": -15.4, "spread": 4.1}}}}, "structures": {"of": "Cu in place of Ir, with one Ir vacancy, at the boundary, relaxed in r²SCAN", "cell_A": [[10.8752, 0.0, 0.0], [5.4376, 11.5349, 0.0], [0.0, 0.0, 23.2829]], "boundary_at_z_A": 11.64, "symbols": "Ir Ir Ir Ir Ir Ir Ir Ir Ir Ir Ir Ir Ir Ir Ir Ir Ir Ir Ir Ir Ir Ir Ir Ir Ir Ir Ir Ir Ir Ir Ir Ir Ir Ir Ir Ir Ir Ir Ir Ir Ir Ir Ir Ir Ir Ir Ir Ir Ir Ir Ir Ir Ir Ir Ir Ir Ir Ir Ir Ir Ir Ir Ir Ir Ir Ir Ir Ir Ir Ir Ir Ir Ir Ir Ir Ir Ir Ir Ir Ir Ir Ir Ir Ir Ir Ir Ir Ir Ir Ir Ir Ir Ir Ir Ir Ir Ir Ir Ir Ir Ir Ir Ir Ir Ir Ir Ir Ir Ir Ir Ir Ir Ir Ir Ir Ir Ir Ir Ir Ir Ir Ir Ir Ir Ir Ir Ir Ir Ir Ir Ir Ir Ir Ir Ir Ir Ir Ir Ir Ir Ir Ir Ir Ir Ir Ir Ir Ir Ir Ir Ir Ir Ir Ir Ir Ir Ir Ir Ir Ir Ir Ir Ir Ir Ir Ir Ir Ir Ir Ir Ir Ir Ir Ir Ir Ir Ir Ir Ir Ir Ir Ir Ir Ir Ir Ir Ir Ir Ir Ir Ir Ir Ir Ir Ir Ir Ir Ir Cu", "lowest_form_A": [[2.04, 9.46, 0.51], [0.68, 4.57, 0.57], [0.68, 0.23, 0.78], [0.68, 7.23, 1.7], [2.04, 2.5, 1.78], [2.04, 4.4, 21.48], [0.68, 8.8, 21.66], [2.04, 1.82, 22.41], [2.04, 6.69, 22.83], [4.76, 9.46, 0.51], [3.4, 4.57, 0.57], [3.4, 0.23, 0.78], [3.4, 7.23, 1.7], [4.76, 2.5, 1.78], [4.76, 4.4, 21.48], [3.4, 8.8, 21.66], [4.76, 1.82, 22.41], [4.76, 6.69, 22.83], [7.48, 9.46, 0.51], [6.12, 4.57, 0.57], [6.12, 0.23, 0.78], [6.12, 7.23, 1.7], [7.48, 2.5, 1.78], [7.48, 4.4, 21.48], [6.12, 8.8, 21.66], [7.48, 1.82, 22.41], [7.48, 6.69, 22.83], [10.2, 9.46, 0.51], [8.84, 4.57, 0.57], [8.84, 0.23, 0.78], [8.84, 7.23, 1.7], [10.2, 2.5, 1.78], [10.2, 4.4, 21.48], [8.84, 8.8, 21.66], [10.2, 1.82, 22.41], [10.2, 6.69, 22.83], [0.68, 9.69, 2.73], [2.04, 5.18, 2.89], [0.68, 0.72, 3.4], [2.04, 7.76, 3.97], [0.68, 3.27, 4.2], [2.04, 10.37, 4.9], [0.68, 5.83, 5.22], [2.04, 1.36, 5.64], [0.68, 8.43, 6.22], [2.04, 3.89, 6.48], [0.68, 10.96, 7.15], [2.04, 6.5, 7.51], [0.69, 1.95, 7.96], [2.04, 9.04, 8.53], [0.69, 4.54, 8.67], [2.04, 0.09, 9.48], [0.68, 7.12, 9.85], [2.06, 2.72, 10.11], [0.68, 9.7, 10.78], [0.68, 4.85, 11.2], [2.05, 6.96, 12.22], [2.03, 11.3, 12.42], [2.06, 4.32, 13.35], [0.68, 9.03, 13.43], [2.02, 1.84, 14.32], [0.68, 6.35, 14.53], [2.02, 10.84, 15.02], [0.68, 3.76, 15.58], [2.04, 8.28, 15.82], [0.68, 1.17, 16.51], [2.04, 5.69, 16.83], [0.67, 10.18, 17.25], [2.04, 3.1, 17.84], [0.69, 7.63, 18.09], [2.05, 0.57, 18.75], [0.68, 5.02, 19.12], [2.04, 9.58, 19.54], [0.68, 2.5, 20.16], [2.04, 6.96, 20.28], [0.68, 11.44, 21.07], [3.4, 9.69, 2.73], [4.76, 5.18, 2.89], [3.39, 0.72, 3.4], [4.76, 7.76, 3.97], [3.4, 3.27, 4.19], [4.76, 10.37, 4.9], [3.4, 5.83, 5.21], [4.76, 1.36, 5.64], [3.4, 8.43, 6.22], [4.76, 3.89, 6.47], [3.4, 10.97, 7.15], [4.75, 6.51, 7.51], [3.39, 1.95, 7.93], [4.76, 9.04, 8.53], [3.4, 4.56, 8.65], [4.76, 0.09, 9.44], [3.4, 7.12, 9.84], [4.75, 2.72, 10.06], [3.4, 9.69, 10.78], [3.41, 4.84, 11.2], [3.48, 2.09, 12.28], [4.76, 6.97, 12.21], [4.76, 11.28, 12.44], [4.76, 4.24, 13.37], [3.4, 9.04, 13.46], [3.41, 6.35, 14.52], [4.76, 10.82, 15.03], [3.41, 3.74, 15.58], [4.76, 8.26, 15.81], [3.41, 1.19, 16.45], [4.76, 5.69, 16.83], [3.4, 10.18, 17.26], [4.76, 3.09, 17.82], [3.4, 7.64, 18.1], [4.75, 0.56, 18.74], [3.4, 5.01, 19.12], [4.76, 9.58, 19.54], [3.4, 2.49, 20.15], [4.76, 6.96, 20.27], [3.39, 11.45, 21.04], [6.12, 9.69, 2.73], [7.48, 5.19, 2.89], [6.12, 0.72, 3.39], [7.48, 7.76, 3.97], [6.12, 3.27, 4.19], [7.48, 10.37, 4.9], [6.12, 5.84, 5.22], [7.48, 1.36, 5.64], [6.12, 8.43, 6.22], [7.48, 3.89, 6.47], [6.12, 10.97, 7.16], [7.48, 6.5, 7.51], [6.12, 1.95, 7.92], [7.48, 9.04, 8.53], [6.11, 4.56, 8.65], [7.48, 0.08, 9.46], [6.12, 7.13, 9.85], [7.46, 2.72, 10.06], [6.12, 9.71, 10.79], [6.12, 4.85, 11.2], [6.09, 2.07, 12.24], [7.47, 6.97, 12.22], [7.49, 11.29, 12.44], [7.46, 4.3, 13.36], [6.12, 9.05, 13.44], [7.49, 1.87, 14.38], [6.12, 6.34, 14.52], [7.49, 10.84, 15.03], [6.1, 3.74, 15.58], [7.48, 8.27, 15.82], [6.09, 1.18, 16.46], [7.47, 5.69, 16.84], [6.12, 10.18, 17.26], [7.47, 3.1, 17.84], [6.11, 7.64, 18.09], [7.47, 0.57, 18.74], [6.11, 5.01, 19.12], [7.48, 9.58, 19.54], [6.12, 2.49, 20.15], [7.48, 6.96, 20.28], [6.12, 11.44, 21.05], [8.84, 9.69, 2.73], [10.2, 5.18, 2.89], [8.84, 0.72, 3.4], [10.2, 7.76, 3.97], [8.84, 3.27, 4.19], [10.2, 10.38, 4.9], [8.84, 5.83, 5.22], [10.2, 1.36, 5.64], [8.84, 8.43, 6.22], [10.2, 3.89, 6.48], [8.84, 10.96, 7.15], [10.2, 6.5, 7.51], [8.84, 1.95, 7.94], [10.2, 9.03, 8.53], [8.83, 4.55, 8.66], [10.2, 0.09, 9.48], [8.84, 7.12, 9.85], [10.2, 2.73, 10.08], [8.84, 9.7, 10.77], [8.84, 4.84, 11.2], [8.79, 2.04, 12.15], [10.19, 6.97, 12.22], [10.19, 11.33, 12.43], [10.2, 4.32, 13.34], [8.83, 9.06, 13.42], [10.21, 1.84, 14.32], [8.83, 6.35, 14.53], [10.2, 10.86, 15.0], [8.84, 3.77, 15.6], [10.2, 8.29, 15.8], [8.84, 1.17, 16.52], [10.2, 5.71, 16.83], [8.84, 10.18, 17.25], [10.2, 3.1, 17.84], [8.83, 7.63, 18.09], [10.2, 0.57, 18.77], [8.84, 5.02, 19.12], [10.2, 9.58, 19.54], [8.84, 2.5, 20.16], [10.2, 6.96, 20.27], [8.84, 11.44, 21.07], [0.68, 2.06, 12.15]], "top_of_the_easiest_route_A": [[2.04, 9.46, 0.51], [0.68, 4.57, 0.57], [0.68, 0.23, 0.78], [0.68, 7.23, 1.7], [2.04, 2.5, 1.78], [2.04, 4.4, 21.48], [0.68, 8.8, 21.66], [2.04, 1.82, 22.41], [2.04, 6.69, 22.83], [4.76, 9.46, 0.51], [3.4, 4.57, 0.57], [3.4, 0.23, 0.78], [3.4, 7.23, 1.7], [4.76, 2.5, 1.78], [4.76, 4.4, 21.48], [3.4, 8.8, 21.66], [4.76, 1.82, 22.41], [4.76, 6.69, 22.83], [7.48, 9.46, 0.51], [6.12, 4.57, 0.57], [6.12, 0.23, 0.78], [6.12, 7.23, 1.7], [7.48, 2.5, 1.78], [7.48, 4.4, 21.48], [6.12, 8.8, 21.66], [7.48, 1.82, 22.41], [7.48, 6.69, 22.83], [10.2, 9.46, 0.51], [8.84, 4.57, 0.57], [8.84, 0.23, 0.78], [8.84, 7.23, 1.7], [10.2, 2.5, 1.78], [10.2, 4.4, 21.48], [8.84, 8.8, 21.66], [10.2, 1.82, 22.41], [10.2, 6.69, 22.83], [0.68, 9.69, 2.73], [2.04, 5.18, 2.89], [0.68, 0.72, 3.39], [2.04, 7.76, 3.96], [0.68, 3.27, 4.2], [2.04, 10.38, 4.9], [0.68, 5.83, 5.21], [2.04, 1.37, 5.64], [0.68, 8.44, 6.22], [2.04, 3.89, 6.48], [0.68, 10.96, 7.16], [2.04, 6.51, 7.48], [0.68, 1.95, 7.95], [2.03, 9.03, 8.52], [0.68, 4.58, 8.67], [2.04, 0.09, 9.48], [0.68, 7.1, 9.82], [2.06, 2.79, 10.04], [0.68, 9.66, 10.79], [0.69, 4.86, 11.23], [2.04, 7.09, 12.15], [2.05, 11.28, 12.42], [1.98, 4.01, 13.36], [0.68, 9.02, 13.5], [0.69, 6.32, 14.49], [2.05, 10.84, 15.03], [0.69, 3.75, 15.6], [2.04, 8.25, 15.82], [0.69, 1.19, 16.49], [2.04, 5.69, 16.82], [0.68, 10.17, 17.26], [2.04, 3.09, 17.83], [0.68, 7.64, 18.1], [2.03, 0.56, 18.75], [0.68, 5.01, 19.12], [2.04, 9.58, 19.53], [0.68, 2.49, 20.15], [2.04, 6.96, 20.28], [0.68, 11.45, 21.02], [3.4, 9.69, 2.73], [4.76, 5.18, 2.89], [3.4, 0.72, 3.4], [4.76, 7.76, 3.96], [3.4, 3.27, 4.2], [4.76, 10.38, 4.9], [3.4, 5.83, 5.21], [4.76, 1.36, 5.65], [3.4, 8.44, 6.22], [4.76, 3.89, 6.48], [3.4, 10.97, 7.16], [4.77, 6.51, 7.49], [3.4, 1.95, 7.93], [4.76, 9.04, 8.53], [3.41, 4.58, 8.66], [4.76, 0.08, 9.48], [3.4, 7.08, 9.81], [4.72, 2.73, 10.07], [3.38, 9.62, 10.78], [3.36, 4.85, 11.24], [3.37, 2.03, 12.22], [4.75, 6.98, 12.2], [4.72, 11.16, 12.46], [4.73, 4.27, 13.35], [3.39, 9.02, 13.49], [4.77, 1.84, 14.38], [3.38, 6.31, 14.49], [4.77, 10.9, 15.03], [3.38, 3.73, 15.59], [4.75, 8.27, 15.8], [3.38, 1.18, 16.48], [4.74, 5.69, 16.82], [3.41, 10.18, 17.24], [4.75, 3.1, 17.85], [3.39, 7.64, 18.09], [4.74, 0.56, 18.76], [3.4, 5.02, 19.12], [4.76, 9.58, 19.54], [3.39, 2.49, 20.15], [4.76, 6.96, 20.28], [3.4, 11.44, 21.05], [6.12, 9.7, 2.73], [7.48, 5.18, 2.88], [6.12, 0.72, 3.39], [7.48, 7.76, 3.97], [6.12, 3.27, 4.2], [7.48, 10.38, 4.9], [6.12, 5.83, 5.21], [7.48, 1.36, 5.65], [6.12, 8.44, 6.22], [7.47, 3.89, 6.48], [6.12, 10.97, 7.16], [7.47, 6.51, 7.49], [6.12, 1.94, 7.96], [7.48, 9.04, 8.53], [6.12, 4.55, 8.67], [7.48, 0.08, 9.47], [6.12, 7.1, 9.83], [7.53, 2.72, 10.08], [6.12, 9.66, 10.79], [6.11, 4.84, 11.22], [6.12, 2.02, 12.14], [7.48, 6.98, 12.21], [7.53, 11.18, 12.5], [7.49, 4.27, 13.36], [6.12, 9.0, 13.45], [7.44, 1.85, 14.38], [6.11, 6.33, 14.51], [7.46, 10.88, 15.04], [6.11, 3.77, 15.6], [7.48, 8.28, 15.8], [6.11, 1.17, 16.54], [7.49, 5.7, 16.82], [6.12, 10.16, 17.26], [7.48, 3.1, 17.85], [6.12, 7.61, 18.08], [7.49, 0.56, 18.75], [6.11, 5.03, 19.12], [7.48, 9.58, 19.54], [6.12, 2.5, 20.16], [7.48, 6.96, 20.28], [6.12, 11.44, 21.08], [8.84, 9.7, 2.73], [10.2, 5.18, 2.88], [8.84, 0.72, 3.4], [10.19, 7.76, 3.96], [8.84, 3.27, 4.2], [10.2, 10.38, 4.9], [8.83, 5.83, 5.21], [10.2, 1.37, 5.64], [8.84, 8.44, 6.22], [10.19, 3.89, 6.48], [8.84, 10.97, 7.16], [10.19, 6.51, 7.49], [8.84, 1.95, 7.94], [10.19, 9.04, 8.53], [8.83, 4.58, 8.65], [10.19, 0.08, 9.49], [8.83, 7.1, 9.83], [10.19, 2.78, 10.06], [8.84, 9.66, 10.79], [8.85, 4.84, 11.22], [8.89, 2.04, 12.26], [10.2, 6.98, 12.21], [10.18, 11.29, 12.43], [10.23, 4.22, 13.35], [8.86, 9.0, 13.48], [10.96, 1.74, 13.99], [8.85, 6.33, 14.51], [10.18, 10.83, 15.03], [8.83, 3.74, 15.6], [10.2, 8.26, 15.82], [8.85, 1.18, 16.49], [10.21, 5.68, 16.82], [8.83, 10.17, 17.24], [10.19, 3.09, 17.83], [8.85, 7.62, 18.09], [10.21, 0.56, 18.75], [8.84, 5.02, 19.12], [10.19, 9.57, 19.53], [8.84, 2.49, 20.15], [10.2, 6.95, 20.28], [8.84, 11.44, 21.07], [0.74, 1.46, 11.6]]}, "run_times": ["search for forms and paths on the learned potential PET-MAD, 21 runs (107 to 201 atoms): 2 to 2,294 s each on 8 vCPUs (AMD EPYC, Intel Xeon).", "search for forms and paths on the learned potential PET-MAD, 2 runs (199 to 201 atoms): 3,831 to 9,911 s each on 16 vCPUs (Intel Xeon).", "force constants on the learned potential PET-MAD, from which DFT's optimiser starts, 25 runs (199 to 201 atoms): 85 to 300 s each on 8 vCPUs (AMD EPYC, Intel Xeon).", "r²SCAN relaxations of forms, paths and saddles in the DFT code, 32 runs (199 to 201 atoms): 15 to 224 s each on one H100.", "r²SCAN single point, with a search for lower electronic states, in the DFT code, 21 runs (199 to 201 atoms): 77 to 97 s each on one H100.", "PBEsol stresses of the perfect crystal, for its lattice, in the DFT code (1 atoms): 5 s on 16 vCPUs (AMD EPYC).", "PBEsol single point, with a search for lower electronic states, in the DFT code, 10 runs (199 to 201 atoms): 33 to 38 s each on one H100.", "RPBE stresses of the perfect crystal, for its lattice, in the DFT code (1 atoms): 5 s on 16 vCPUs (AMD EPYC).", "RPBE single point, with a search for lower electronic states, in the DFT code, 10 runs (199 to 201 atoms): 32 to 45 s each on one H100.", "r²SCAN single point, with a search for lower electronic states, in the DFT code, 2 runs (108 to 200 atoms): 49 to 76 s each on one H200.", "r²SCAN relaxations of forms, paths and saddles in the DFT code, 5 runs (107 to 108 atoms): 470 to 850 s each on 8 vCPUs (AMD EPYC 9755).", "r²SCAN single point, with a search for lower electronic states, in the DFT code, 5 runs (107 to 108 atoms): 399 to 514 s each on 16 vCPUs (AMD EPYC).", "PBEsol single point, with a search for lower electronic states, in the DFT code, 4 runs (107 to 108 atoms): 206 to 289 s each on 8 vCPUs (AMD EPYC, AMD EPYC 9755).", "RPBE single point, with a search for lower electronic states, in the DFT code, 4 runs (107 to 108 atoms): 249 to 327 s each on 8 vCPUs (AMD EPYC)."]}